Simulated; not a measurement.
{"material": "amorphous SiO₂/largely crystalline HfO₂ with an oxide layer of 75% Nb and 25% Be", "family": "dipole layers between amorphous silica and largely crystalline hafnia", "design": {"dopant": "Nb", "codopant": "Be", "share": 25}, "added_cations_1e14_per_cm2": {"Be": 1.81, "Nb": 5.44}, "method": "Learned potentials made this structure. NEP89 quenched the two films, and PET-MAD relaxed them, and then, with every mass set to 25 u, melted the middle of the stack at 5000 K, held it at 3200 K for 4.5 ps, cooled it to 1400 K in 9 ps and then to 100 K, and relaxed it. r²SCAN at 500 eV (PAW, Γ point, dipole correction) then relaxed it for up to 12 steps, towards 0.12 eV/Å. Atoms tagged 0 stayed where the potentials put them, and those tagged 2 moved as one body. The undoped stacks' and crystalline oxides' values were calculated beforehand in the DFT code, with the same PAW files. A threshold shift is the vacuum step of a blank, which is the same stack with a layer of HfO₂, less this stack's.", "check_against_measurements": "This method missed its check: for six elements, differences between mean shifts were 0.32 V off, where 0.25 was allowed and predicting no change gives 0.44. That supports a large change's direction, and not its size. The other quantities are unchecked. No measured shift was compared for Be. No measured shift was compared for Nb.", "limits": "There is no silicon channel, gate metal or fixed charge, and the layer was put at the interface by hand. The potentials have no explicit long-range electrostatics. PET-MAD's energies favour large dipoles more than r²SCAN's do, so it probably exaggerates differences between layers. The slab's free faces can set its gap. The melt's height is fixed by an assumed volume for each oxide, which the added thickness mostly repeats.", "note": "This is one small glass. Its step scatters from glass to glass by 0.6 to 1.2 V, depending on the layer, so only the mean of many is a prediction. A state's shares are as the DFT code divides it among the atoms, and another division would give other shares.", "zero_of_the_shifts": "The blank only adds HfO₂ to HfO₂, which should shift nothing, yet its vacuum step lies 0.26 ± 0.05 V from that of the stack with no layer, for an unknown cause. So the zero of these shifts is unsure by about that much, and those from the blank were mostly more negative than the measured ones. This layer's mean shift is negative from the blank and positive from the stack with no layer, so the calculation doesn't show which way it moves a threshold.", "threshold_shift_of_all_cells_V": {"mean": -0.161, "standard_error": 0.064, "cells": 128, "mean_from_the_stack_with_no_layer": 0.104}, "r2SCAN": {"vacuum_step_hafnia_less_silica_eV": -1.32, "slab_gap_eV": 3.094, "highest_filled_state_shares": {"O": 0.95, "Si": 0.0, "Hf": 0.05, "Nb": 0.0, "Be": 0.0}, "lowest_empty_state_shares": {"O": 0.31, "Si": 0.01, "Hf": 0.03, "Nb": 0.64, "Be": 0.0}, "threshold_shift_V": 0.354, "largest_force_left_eV_per_angstrom": 0.313, "dopants": {"Be": {"effective_coordination_number": 2.92, "oxygen_bond_angstrom": 1.522, "share_of_its_oxygens_on_Si": 0.67, "share_of_its_oxygens_on_Hf": 0.0}, "Nb": {"effective_coordination_number": 4.87, "oxygen_bond_angstrom": 1.933, "share_of_its_oxygens_on_Si": 0.36, "share_of_its_oxygens_on_Hf": 0.48}}, "Si_O_Si_bridges": 41, "oxygens_on_one_Si": 14, "O_O_bonds": 0}, "HSE06_on_that_structure": {"vacuum_step_hafnia_less_silica_eV": -1.386, "slab_gap_eV": 4.145}, "structure_from_the_learned_potentials": {"cell_angstrom": [10.5, 10.5, 29.0], "elements": "O Si Si Si O O O Si O O O O O O O Si O O Si Si O O Si O O Si O O Si O Si O Si O Si O O O Si O O O O O Si Si O O O Si O O O O Si O O Si O O O O O Si O Si O Si Si Si O O O O Hf O O O Hf Hf O Hf O Hf Hf O O Hf O O O O Hf O O O O Hf Hf O O O Hf O O Hf O O O O Hf O Hf Hf O O Hf Hf Hf O O O O O O O O O Hf O O Hf Hf Hf Hf O O O O Hf O O O O Nb O O Nb Nb O O O O O O O O O Nb O Nb Be O O O Nb O Be O", "tags": "0001010110010101001110110111000101111000000100001001010101111010110001011212121111122222121211121222222211212221121212112122121111212212112221111111111111111111111111111", "positions_angstrom": [[7.743, 0.365, 5.492], [9.655, 6.299, 8.111], [7.18, 1.645, 6.367], [7.841, 7.251, 12.364], [1.966, 5.513, 5.694], [2.716, 4.072, 9.589], [10.245, 7.582, 7.326], [1.963, 9.123, 10.235], [1.511, 0.083, 10.8], [6.762, 8.245, 5.298], [7.498, 1.3, 7.945], [9.564, 0.992, 10.475], [8.402, 5.485, 7.46], [5.175, 10.067, 11.849], [0.429, 5.288, 8.033], [8.797, 1.584, 11.805], [3.124, 0.401, 6.719], [3.268, 7.054, 7.457], [1.734, 5.116, 15.71], [1.677, 4.09, 10.818], [6.863, 6.609, 11.275], [9.973, 4.476, 5.741], [5.652, 5.589, 10.866], [4.698, 5.463, 12.216], [5.882, 6.712, 7.285], [10.368, 6.755, 10.83], [7.539, 8.859, 12.378], [7.116, 9.799, 9.979], [1.796, 0.036, 7.589], [5.55, 1.588, 6.168], [4.544, 6.226, 8.043], [0.798, 8.035, 10.505], [3.195, 3.532, 8.135], [9.299, 6.646, 9.62], [9.63, 1.207, 14.711], [8.518, 1.955, 18.362], [1.645, 8.215, 16.073], [1.057, 1.199, 8.483], [6.973, 10.341, 8.494], [4.412, 6.795, 5.158], [4.245, 4.676, 7.661], [9.366, 8.758, 5.307], [4.045, 2.17, 8.244], [6.26, 4.146, 10.621], [7.913, 9.271, 5.887], [8.308, 4.665, 6.063], [7.144, 5.593, 5.26], [2.264, 9.379, 8.634], [2.484, 4.048, 12.211], [2.872, 6.86, 5.879], [5.365, 10.351, 8.136], [4.819, 6.294, 9.646], [7.734, 9.245, 7.536], [3.22, 8.574, 11.123], [6.051, 6.814, 5.673], [0.85, 2.718, 10.686], [7.751, 3.126, 6.037], [6.76, 10.012, 11.536], [8.379, 9.46, 17.488], [0.2, 5.103, 15.172], [2.285, 3.661, 16.235], [1.903, 3.441, 7.123], [9.42, 6.961, 12.135], [0.908, 4.65, 6.6], [0.751, 5.413, 10.932], [4.095, 9.009, 12.408], [0.64, 10.018, 6.618], [0.274, 8.526, 6.126], [4.538, 0.976, 7.286], [0.624, 1.248, 10.074], [1.712, 7.989, 5.489], [7.283, 0.973, 11.89], [10.125, 10.339, 15.436], [2.129, 5.922, 22.02], [10.019, 2.5, 19.655], [10.102, 2.427, 21.814], [8.358, 7.38, 19.712], [2.13, 9.423, 22.023], [4.772, 2.357, 19.716], [4.849, 5.801, 19.782], [8.543, 4.228, 14.518], [9.84, 6.133, 19.626], [0.866, 2.408, 18.15], [3.596, 9.421, 23.42], [6.26, 0.678, 22.318], [7.375, 2.43, 22.021], [4.847, 5.928, 21.836], [6.26, 7.676, 22.319], [4.898, 3.974, 15.278], [4.89, 0.675, 23.793], [4.508, 8.282, 15.911], [7.706, 4.178, 23.837], [1.834, 7.718, 18.342], [6.089, 4.026, 20.173], [0.81, 4.271, 19.922], [7.372, 9.428, 22.024], [3.038, 9.551, 13.57], [3.595, 2.421, 23.421], [8.852, 2.427, 23.401], [10.145, 7.677, 23.768], [7.704, 0.68, 23.836], [10.101, 5.926, 21.813], [3.594, 5.922, 23.418], [4.847, 9.427, 21.837], [0.981, 7.341, 20.119], [2.009, 0.664, 18.607], [2.447, 7.671, 23.837], [6.003, 0.716, 20.235], [2.448, 4.172, 23.836], [4.891, 7.673, 23.794], [1.016, 0.672, 22.301], [7.447, 6.759, 13.893], [3.789, 2.292, 15.844], [1.016, 4.172, 22.299], [0.739, 0.884, 20.153], [2.447, 0.671, 23.842], [7.356, 4.015, 18.463], [8.852, 5.926, 23.401], [2.143, 3.992, 18.365], [3.613, 4.12, 19.722], [10.146, 4.173, 23.769], [1.72, 5.751, 17.235], [10.143, 0.676, 23.769], [4.891, 4.175, 23.795], [5.696, 7.805, 20.037], [4.848, 2.428, 21.838], [6.012, 9.699, 18.109], [10.304, 7.401, 17.943], [4.754, 9.674, 19.76], [9.483, 7.455, 15.49], [2.13, 2.42, 22.023], [7.048, 7.848, 18.366], [1.015, 7.673, 22.299], [8.851, 9.426, 23.401], [7.17, 0.79, 17.247], [7.374, 5.927, 22.022], [0.094, 2.454, 14.899], [8.81, 4.24, 19.823], [7.706, 7.676, 23.836], [6.26, 4.177, 22.319], [10.101, 9.426, 21.814], [6.35, 5.86, 18.463], [3.476, 2.447, 13.908], [2.904, 0.414, 16.231], [3.006, 9.243, 15.429], [8.511, 3.146, 11.836], [3.132, 9.298, 18.561], [3.886, 4.282, 13.448], [6.746, 3.15, 14.949], [2.795, 5.519, 14.539], [5.759, 1.611, 15.789], [7.09, 4.329, 16.395], [4.983, 7.964, 13.289], [3.412, 2.275, 18.017], [3.411, 6.626, 18.841], [3.465, 0.779, 20.043], [6.095, 2.369, 18.154], [7.071, 7.104, 16.374], [10.005, 8.891, 16.711], [8.999, 5.327, 17.532], [8.617, 5.799, 15.761], [7.023, 3.514, 11.772], [6.175, 3.432, 13.192], [6.819, 9.632, 15.137], [8.159, 1.603, 15.458], [6.186, 8.046, 14.847], [0.748, 9.724, 17.922], [10.046, 3.798, 14.647], [9.499, 0.94, 13.126]]}, "structure_after_r2SCAN": {"cell_angstrom": [10.5, 10.5, 29.0], "elements": "O Si Si Si O O O Si O O O O O O O Si O O Si Si O O Si O O Si O O Si O Si O Si O Si O O O Si O O O O O Si Si O O O Si O O O O Si O O Si O O O O O Si O Si O Si Si Si O O O O Hf O O O Hf Hf O Hf O Hf Hf O O Hf O O O O Hf O O O O Hf Hf O O O Hf O O Hf O O O O Hf O Hf Hf O O Hf Hf Hf O O O O O O O O O Hf O O Hf Hf Hf Hf O O O O Hf O O O O Nb O O Nb Nb O O O O O O O O O Nb O Nb Be O O O Nb O Be O", "tags": "0001010110010101001110110111000101111000000100001001010101111010110001011212121111122222121211121222222211212221121212112122121111212212112221111111111111111111111111111", "positions_angstrom": [[7.743, 0.365, 5.492], [9.655, 6.299, 8.111], [7.18, 1.645, 6.367], [7.883, 7.568, 12.359], [1.966, 5.513, 5.694], [2.68, 4.132, 9.557], [10.245, 7.582, 7.326], [2.021, 9.134, 10.24], [1.522, 0.067, 10.81], [6.762, 8.245, 5.298], [7.498, 1.3, 7.945], [9.639, 1.046, 10.43], [8.402, 5.485, 7.46], [5.244, 10.393, 11.735], [0.429, 5.288, 8.033], [8.91, 1.87, 11.647], [3.124, 0.401, 6.719], [3.268, 7.054, 7.457], [1.861, 5.943, 15.697], [1.631, 4.17, 10.778], [6.862, 6.947, 11.296], [9.973, 4.476, 5.741], [5.741, 5.844, 10.834], [4.828, 5.672, 12.205], [5.882, 6.712, 7.285], [10.352, 6.812, 10.79], [7.576, 9.182, 12.414], [7.192, 9.871, 9.984], [1.796, 0.036, 7.589], [5.55, 1.588, 6.168], [4.544, 6.226, 8.043], [0.945, 7.959, 10.499], [3.195, 3.532, 8.135], [9.278, 6.755, 9.587], [9.834, 1.918, 14.592], [8.734, 2.869, 18.36], [1.864, 9.053, 16.068], [1.057, 1.199, 8.483], [6.973, 10.341, 8.494], [4.412, 6.795, 5.158], [4.245, 4.676, 7.661], [9.366, 8.758, 5.307], [4.045, 2.17, 8.244], [6.439, 4.47, 10.498], [7.913, 9.271, 5.887], [8.308, 4.665, 6.063], [7.144, 5.593, 5.26], [2.264, 9.379, 8.634], [2.432, 4.486, 12.138], [2.872, 6.86, 5.879], [5.365, 10.351, 8.136], [4.805, 6.429, 9.635], [7.734, 9.245, 7.536], [3.312, 8.736, 11.155], [6.051, 6.814, 5.673], [1.028, 2.682, 10.781], [7.751, 3.126, 6.037], [6.834, 10.314, 11.487], [8.588, 10.329, 17.34], [0.323, 5.805, 15.201], [2.597, 4.563, 16.198], [1.903, 3.441, 7.123], [9.436, 7.194, 12.084], [0.908, 4.65, 6.6], [0.546, 5.364, 10.85], [4.169, 9.367, 12.372], [0.64, 10.018, 6.618], [0.274, 8.526, 6.126], [4.538, 0.976, 7.286], [0.702, 1.265, 10.083], [1.712, 7.989, 5.489], [7.388, 1.28, 11.73], [10.454, 11.113, 15.33], [2.35, 6.873, 21.969], [10.243, 3.454, 19.614], [10.323, 3.377, 21.763], [8.532, 8.289, 19.612], [2.351, 10.373, 21.972], [4.998, 3.284, 19.673], [5.05, 6.725, 19.73], [8.757, 4.94, 14.434], [10.034, 7.066, 19.58], [1.087, 3.352, 18.103], [3.816, 10.372, 23.37], [6.481, 1.629, 22.268], [7.596, 3.38, 21.97], [5.068, 6.878, 21.786], [6.481, 8.627, 22.268], [5.173, 4.685, 14.948], [5.111, 1.626, 23.742], [4.705, 9.163, 15.824], [7.926, 5.129, 23.786], [2.048, 8.622, 18.315], [6.306, 4.98, 20.125], [1.036, 5.204, 19.891], [7.593, 10.378, 21.973], [3.191, 10.136, 13.467], [3.816, 3.371, 23.37], [9.073, 3.377, 23.35], [10.365, 8.627, 23.717], [7.925, 1.63, 23.785], [10.322, 6.876, 21.763], [3.815, 6.872, 23.368], [5.068, 10.377, 21.786], [1.195, 8.279, 20.086], [2.201, 1.56, 18.565], [2.668, 8.621, 23.786], [6.24, 1.657, 20.175], [2.668, 5.122, 23.786], [5.112, 8.623, 23.743], [1.236, 1.622, 22.251], [7.558, 7.217, 13.936], [4.097, 3.092, 15.91], [1.236, 5.122, 22.248], [0.954, 1.822, 20.103], [2.668, 1.622, 23.791], [7.556, 4.973, 18.385], [9.073, 6.876, 23.35], [2.374, 4.929, 18.344], [3.832, 5.021, 19.703], [10.366, 5.124, 23.718], [1.83, 6.611, 17.186], [10.364, 1.627, 23.718], [5.112, 5.126, 23.744], [5.876, 8.716, 19.963], [5.069, 3.379, 21.787], [6.238, 10.62, 18.068], [10.523, 8.289, 17.912], [4.98, 10.606, 19.718], [9.686, 8.235, 15.454], [2.351, 3.371, 21.972], [7.232, 8.751, 18.254], [1.236, 8.623, 22.248], [9.072, 10.376, 23.35], [7.422, 1.703, 17.28], [7.595, 6.877, 21.971], [0.301, 3.176, 14.611], [9.023, 5.181, 19.762], [7.926, 8.627, 23.785], [6.481, 5.128, 22.269], [10.321, 10.377, 21.763], [6.508, 6.772, 18.371], [3.483, 3.113, 14.014], [3.161, 1.256, 16.176], [3.197, 10.075, 15.35], [8.781, 3.424, 11.374], [3.342, 10.18, 18.573], [3.697, 4.9, 13.445], [7.008, 3.872, 14.833], [2.777, 6.336, 14.405], [6.018, 2.376, 15.808], [7.307, 5.185, 16.302], [5.034, 8.352, 13.292], [3.628, 3.17, 17.98], [3.579, 7.429, 18.724], [3.688, 1.702, 19.986], [6.294, 3.338, 18.092], [7.265, 7.99, 16.303], [10.233, 9.719, 16.624], [9.169, 6.246, 17.492], [8.796, 6.561, 15.679], [7.343, 3.854, 11.531], [6.859, 3.695, 13.062], [6.932, 10.366, 14.77], [8.439, 2.337, 15.461], [6.36, 8.75, 14.713], [0.95, 10.624, 17.862], [10.229, 4.523, 14.554], [9.547, 1.46, 13.084]]}, "run_times": ["melt and quench of 2 cells with the learned potential PET-MAD, 64 runs (169 atoms): 3,645 to 6,798 s each on 4 vCPUs (AMD EPYC).", "r²SCAN relaxation, 128 runs (169 atoms): 113 to 1,267 s each on 16 vCPUs (AMD EPYC, Intel Xeon).", "HSE06 single point, 4 runs (169 atoms): 490 to 841 s each on 16 vCPUs (AMD EPYC, Intel Xeon)."]}